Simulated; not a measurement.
{"formula": "Ag3In2(AsO4)3", "space_group": "C2/c", "property": "relaxed structure and formation energy", "method": {"name": "r²SCAN", "program": "dft", "known_error": "On oxides and halides in our tests, it missed measured formation enthalpies by 0.07 eV per atom and volumes by 1% on average. Its competing phases and elements may have used any of our builds. Put on one zero, their energies agreed within 0.13 meV per atom in nine of ten, but about one magnetic run in fifty ended in another state."}, "notes": ["A learned potential took the relaxation's first steps, and DFT finished it. No distortion of lower symmetry was looked for, except any that an order of spins or orbitals brings, so the crystal may be unstable against one.", "The hull is built from a list of measured and predicted phases of these elements, in the same method. Most of those were relaxed by a learned potential and then loosely by DFT, which in a few left the potential's cell as it was.", "In our tests the cohesive energies of 22 transition metals missed by 0.4 eV per atom on average, and a compound carries its elements' errors in proportion.", "A label such as Ag1 counts that element's sites, in the structure's order.", "Our list of phases has no other structure of this formula, so none was compared.", "r²SCAN puts Cu's and Ag's filled d levels too high, so such a compound's gap is typically 0.8 to 1.5 eV too narrow, and can close."], "caution": "Some of these results are doubtful; see the notes after them.", "structure": {"cell": {"a": 12.744, "b": 13.295, "c": 6.879, "beta": 113.31}, "sites": [["Ag", "4a", 0, 0, 0], ["Ag", "4e", 0, 0.2197, 0.25], ["Ag", "4e", 0, 0.481, 0.25], ["In", "8f", 0.2219, 0.3437, 0.1425], ["As", "4e", 0, 0.7748, 0.25], ["As", "8f", 0.2398, 0.397, 0.6342], ["O", "8f", 0.0483, 0.2997, 0.9674], ["O", "8f", 0.0986, 0.1457, 0.727], ["O", "8f", 0.1262, 0.0743, 0.3237], ["O", "8f", 0.1605, 0.4969, 0.1187], ["O", "8f", 0.1712, 0.335, 0.4029], ["O", "8f", 0.2343, 0.3224, 0.833]], "relaxed_in": "r²SCAN", "before_relaxation": {"source": "a guess, made by putting other elements into another crystal's structure, and relaxing or resizing it with learned potentials", "space_group": "C2/c", "cell": {"a": 12.746, "b": 13.29, "c": 6.884, "beta": 113.57}, "sites": [["Ag", "4a", 0, 0, 0], ["Ag", "4e", 0, 0.2231, 0.25], ["Ag", "4e", 0, 0.5049, 0.25], ["In", "8f", 0.2228, 0.3436, 0.1446], ["As", "4e", 0, 0.7733, 0.25], ["As", "8f", 0.2407, 0.3963, 0.6345], ["O", "8f", 0.0479, 0.3032, 0.9653], ["O", "8f", 0.0978, 0.1469, 0.7255], ["O", "8f", 0.1247, 0.0757, 0.3223], ["O", "8f", 0.1619, 0.4971, 0.1216], ["O", "8f", 0.172, 0.334, 0.4033], ["O", "8f", 0.2354, 0.3222, 0.8348]]}}, "values": {"formation_energy_eV_per_atom": -1.265, "energy_above_hull_meV_per_atom": 0, "cohesive_energy_eV_per_atom": 4.07, "band_gap_eV": 0.67, "gap_is_direct": false, "least_direct_gap_eV": 0.71, "density_g_per_cm3": 6.02, "volume_Å3_per_atom": 13.38, "magnetic_order": "none", "dimensions_of_bonding": 3, "is_polar": false, "nearest_neighbours_Å": {"As–O": 1.66, "In–O": 2.11, "Ag–O": 2.38}, "neighbours": {"Ag1 and Ag2": "6 O at 2.38 to 2.56 Å", "Ag3": "6 O (2 at 2.55, 2 at 2.57 and 2 at 2.80 Å) [4 more O at 3.22 to 3.30 Å]", "In": "6 O at 2.11 to 2.27 Å [InO₆ octahedron, angles 81 to 107°]", "As1 and As2": "4 O at 1.66 to 1.71 Å [AsO₄ tetrahedron, angles 103 to 115°]", "O1 and O2": "1 As at 1.69 to 1.70 Å, 1 In at 2.11 to 2.14 Å (As–O–In 126 to 130°) and 1 Ag at 2.49 to 2.50 Å", "O3": "1 As at 1.66 Å and 3 Ag (1 at 2.38, 1 at 2.44 and 1 at 2.56 Å)", "O4 and O5": "1 As at 1.70 to 1.71 Å, 1 In at 2.13 to 2.16 Å (As–O–In 123 to 126°) and 2 Ag at 2.53 to 2.80 Å", "O6": "1 As at 1.71 Å and 2 In at 2.21 and 2.27 Å"}, "shortest_distances_of_other_pairs_Å": {"Ag–Ag": 3.39, "In–In": 3.42, "Ag–In": 3.59}, "lowest_mixture_of_other_formulas": [{"formula": "InAsO4", "space_group": "Pbcn", "share_of_atoms": 0.6, "formation_energy_eV_per_atom": -1.599, "structure_is_from": "our own calculations"}, {"formula": "Ag3AsO4", "space_group": "C2/c", "share_of_atoms": 0.4, "formation_energy_eV_per_atom": -0.757, "structure_is_by_analogy": true}], "energy_above_that_mixture_meV_per_atom": -3}, "notes_on_the_results": {"notes": ["With a gap as narrow as this crystal's, r²SCAN can put the wrong valley lowest, as it does in Ge.", "Through its 6 O, Ag1 shares edges with 4 Ag, and corners with 2 In and 6 As. Through its 6 O, Ag2 shares edges with 3 Ag and 2 In, and corners with 6 As. Through its 6 O, Ag3 shares edges with 3 Ag, 2 In and 2 As, and corners with 2 In and 2 As. Through its 6 O, In shares edges with 2 Ag and 1 In, and corners with 2 Ag and 6 As. Through its 4 O, As1 shares corners with 4 Ag and 4 In. Through its 4 O, As2 shares an edge with 1 Ag, and corners with 5 Ag and 4 In.", "The formation energy is relative to fcc Ag, tetragonal In, black As (not its usual form) and O₂ molecules.", "The relaxed crystal is itself among the listed phases, one built by analogy with a form of Ag₃In₂P₃O₁₂.", "No lower state came from starting with parallel or opposed spins.", "The band gap is indirect, from the zone-boundary point k = (0.5, 0.5, 0) to Γ. The least direct gap lies at Γ. Here k is in the reciprocal axes of the conventional cell."]}, "run_times": {"relaxation_and_ground_state": ["The learned potential PET-MAD, first guess at the structure, which DFT may not use (40 atoms): 13 s on 4 vCPUs (AMD EPYC).", "r²SCAN single point, 5 runs (40 atoms): from 8 s (24 k-points, light settings) to 31 s (24 k-points, spin-polarised, light settings) on 16 vCPUs (AMD EPYC), summing to 91 s.", "r²SCAN relaxation (40 atoms, 40 k-points, 10 steps): 34 s on 16 vCPUs (AMD EPYC).", "r²SCAN single point with band energies, 2 runs (40 atoms, 45 k-points): 22 s (bands at 23 k-points) and 46 s (bands at 93 k-points) on 16 vCPUs (AMD EPYC).", "Together these used 52 vCPU-minutes."]}}